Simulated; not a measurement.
{"formula": "MgZn2Al", "space_group": "P4/mmm", "property": "optical response and colour of a metal", "method": {"name": "r²SCAN", "program": "dft", "known_error": "In our tests on 21 metals, its reflectance near 633 nm missed the measured one by 4 percentage points in the median, but by 19 to 28 in copper, TiN and AuAl₂, and in an earlier test by 38 in VN."}, "notes": ["The spectrum is that of independent particles, without local fields or spin–orbit coupling. The free electrons' damping isn't calculated, but taken as 0.1 eV. The transitions between bands are smeared by 0.1 eV, and their lifetimes, which would smooth peaks and dips, are left out.", "A reflectance is a flat surface's at normal incidence, and the colour is that of its mirror reflection in daylight. They and ε are means over polarisations. The film is free-standing and has that mean ε, and the sunlight is AM1.5G. The sphere is far smaller than the wavelength, and a value for a range is a mean over photon energy. The dip is the lowest clear local minimum from 390 to 750 nm, and its place is only rough.", "The lowest plasmon is taken as the first energy at which ε₁ rises through zero with an ε₂ under 2, or under 5 if that zero is sharp. The strongest peak of energy loss can lie far higher. Over 8 eV ε₁ often grazes zero, so the plasmon can be many eV wide, and another zero could have counted. Its energy hasn't been tested against measurement."], "values": {"unscreened_plasma_energy_of_free_electrons_eV": 9.65, "least_unscreened_plasma_energy_over_polarisations_eV": 9.34, "polarisation_of_plasmon_and_onset": "none, as they are those of the mean ε", "lowest_plasmon_eV": 13.07, "interband_onset_eV": null, "reflectance_percent": {"450 nm": 85, "550 nm": 85, "633 nm": 82, "650 nm": 81}, "permittivity_at_633_nm": {"ε1": -34, "ε2": 33}, "dip_in_reflectance": {"wavelength_nm": 690, "reflectance_percent": 79}, "interband_ε2": {"0.5 eV": 84, "0.75 eV": 47, "1 eV": 52, "1.25 eV": 36, "1.5 eV": 23, "2 eV": 29, "3 eV": 7.1, "5 eV": 1.7}, "plasmonic_quality_−ε1/ε2_at_633_nm": 1.1, "colour_CIELAB": {"L*": 94, "a*": -1, "b*": -1, "C*": 1}, "sunlight_absorbed_by_an_opaque_piece_percent": 14, "daylight_through_a_10_nm_film_percent": 11, "width_of_hyperbolic_range_eV": 0.0, "absorption_of_a_small_sphere_in_water_um2_per_um3": {"400 to 700 nm": 5.1, "700 to 1350 nm": 1.5}, "mean_interband_ε2_from_800_to_2500_nm": 44}, "structure": {"cell": {"a": 4.079, "c": 3.906}, "sites": [["Mg", "1a", 0, 0, 0], ["Zn", "2e", 0, 0.5, 0.5], ["Al", "1c", 0.5, 0.5, 0]], "relaxed_in": "r²SCAN", "starting_structure": "a calculated one from the Alexandria database"}, "ground_state": {"method": "r²SCAN", "program": "dft", "energy_above_hull_meV_per_atom": 112, "magnetic_order": "none"}, "notes_on_the_results": {"notes": ["The free electrons' plasma energy is 9.65 eV (9.3 across c and 10.3 along c). With the transitions between bands, the lowest plasmon lies at 13.07 eV, where the mean ε₁ rises through zero and ε₂, with the free electrons' part, is 0.41.", "Up to 8 eV, the mean ε₂ of the transitions between bands has a local peak of 33 at 1.9 eV. It is already over 1 at 0.3 eV, the lowest energy that is looked at, so no onset is given. A clear window, in which it stays under 1 just above the plasmon, is looked for only where the plasmon lies under 5 eV.", "At 633 nm, depending on the polarisation, it reflects 80% across c and 84% along c, a contrast of 4 points.", "The absorption of a small sphere of it in water has no strong, clear peak between 0.5 and 5 eV, but rises to 67 μm² per μm³ by 5 eV. The sphere's plasmon needs ε₁ near −3.5 and a small ε₂."]}, "run_times": {"this_property": ["r²SCAN single point with independent-particle optics (4 atoms, 896 k-points, 448-point k-mesh for the optics, 42 bands, k·p interpolation between the k-points): 23 s on 4 vCPUs (AMD EPYC)."]}}